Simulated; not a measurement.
{"series": "Gases in amorphous Y₂O₃", "what_changes": "the gas", "about": "These values are gathered from the members' own records, and the series may have further members that aren't given here. A pair of members is compared in the methods that have both. The methods disagree on it if two put it in opposite orders, each by more than any stated margin, and it's otherwise too close to tell if one is within that margin. Signs are counted likewise. A percentage is null where the mean size is within the margin. Agreement between methods doesn't show that they're right.", "quantities": [{"quantity": "the energy of solution at the lowest site, above the free gas, in eV", "methods_and_checks": ["Plane-wave PAW DFT in VASP 6.6.1, at Γ, as medians over up to five periodic amorphous cells of about 100 to 150 atoms, each with one whole, neutral molecule or atom of the gas. The cells were quenched by a learned potential, or built by bond switching with an assumed chemistry, and then relaxed by DFT. A learned potential proposed the sites and paths, with N₂ standing in for O₂ and NO, and r²SCAN+rVV10 converged those that decide. The other methods are single points at its structures, and r²SCAN alone lacks long-range dispersion. There is no zero-point or thermal term. Only the whole gas is followed. One that reacts with a film may be held more tightly, or pass through in another form, which these values leave out. r²SCAN+rVV10's medians, with zero-point energy, were compared with measurements by marks that were set beforehand. For He, Ne, H₂, O₂, Ar and N₂ in plain, melt-quenched amorphous SiO₂ they're 0.07 eV from silica glass's heats of solution on average, and five bind too strongly. That passes the mark of 0.1 eV, but is 64% of their mean size, so it shows little more than that they're small. SiO₂ of ordinary density that was built by bond switching does the same. No other member was checked."], "members": [{"member": "He", "note": "In 5 of 5 cells, r²SCAN+rVV10 gives 0.39, 0.24, 0.27, 0.14 and 0.15. Doubts: the film settled round the gas.", "r²SCAN+rVV10": 0.24, "rev-vdW-DF2": 0.28, "PBE0-D3(BJ)": 0.21, "r²SCAN": 0.3}, {"member": "Ar", "note": "In 5 of 5 cells, r²SCAN+rVV10 gives 1.30, 1.09, 1.24, 0.38 and 0.53.", "r²SCAN+rVV10": 1.09, "rev-vdW-DF2": 1.2, "PBE0-D3(BJ)": 0.96, "r²SCAN": 1.37}, {"member": "H₂", "note": "In 5 of 5 cells, r²SCAN+rVV10 gives 0.23, 0.01, 0.08, -0.01 and -0.06. Doubts: the gas sometimes reacted with the film in the learned potential; the film settled round the gas.", "r²SCAN+rVV10": 0.01, "rev-vdW-DF2": 0.07, "PBE0-D3(BJ)": -0.02, "r²SCAN": 0.13}, {"member": "H₂O", "note": "In 5 of 5 cells, r²SCAN+rVV10 gives 0.32, -0.63, -1.14, -1.25 and -1.11. Doubts: the gas often reacted with the film in the learned potential.", "r²SCAN+rVV10": -1.11, "rev-vdW-DF2": -0.91, "PBE0-D3(BJ)": -1.04, "r²SCAN": -0.86}, {"member": "N₂", "note": "In 5 of 5 cells, r²SCAN+rVV10 gives 0.24, 0.76, 0.99, 0.09 and 0.27. Doubts: the film settled round the gas.", "r²SCAN+rVV10": 0.27, "rev-vdW-DF2": 0.34, "PBE0-D3(BJ)": 0.62, "r²SCAN": 0.64}, {"member": "O₂", "note": "In 5 of 5 cells, r²SCAN+rVV10 gives 0.08, 0.41, 0.57, -0.08 and -0.07. Doubts: the film settled round the gas; the gas is partly an ion; spin has passed to the film; another electronic state may be lower.", "r²SCAN+rVV10": 0.08, "rev-vdW-DF2": 0.01, "PBE0-D3(BJ)": 0.8, "r²SCAN": 0.42}], "agreement": {"margin": 0.05, "all methods but r²SCAN": {"on_each_member's_sign": {"agree": 4, "disagree": 0, "too_close_to_tell": 2}, "on_each_pair's_order": {"agree": 11, "disagree": 3, "too_close_to_tell": 1}}, "all methods": {"on_each_member's_sign": {"agree": 4, "disagree": 0, "too_close_to_tell": 2}, "on_each_pair's_order": {"agree": 11, "disagree": 3, "too_close_to_tell": 1}}, "rev-vdW-DF2 against r²SCAN+rVV10": {"on_each_member's_sign": {"agree": 4, "disagree": 0, "too_close_to_tell": 2}, "on_each_pair's_order": {"agree": 13, "disagree": 1, "too_close_to_tell": 1}, "mean_difference": 0.0683, "mean_absolute_difference_as_percent_of_the_mean_size": 19.6, "mean_absolute_difference_in_changes_between_members_as_percent_of_their_mean_size": 13.1}, "PBE0-D3(BJ) against r²SCAN+rVV10": {"on_each_member's_sign": {"agree": 5, "disagree": 0, "too_close_to_tell": 1}, "on_each_pair's_order": {"agree": 12, "disagree": 2, "too_close_to_tell": 1}, "mean_difference": 0.158, "mean_absolute_difference_as_percent_of_the_mean_size": 47.5, "mean_absolute_difference_in_changes_between_members_as_percent_of_their_mean_size": 46.0}, "r²SCAN against r²SCAN+rVV10": {"on_each_member's_sign": {"agree": 5, "disagree": 0, "too_close_to_tell": 1}, "on_each_pair's_order": {"agree": 13, "disagree": 1, "too_close_to_tell": 1}, "mean_difference": 0.237, "mean_absolute_difference_as_percent_of_the_mean_size": 50.7, "mean_absolute_difference_in_changes_between_members_as_percent_of_their_mean_size": 18.8}}}, {"quantity": "the barrier to permeation, which is the highest energy on the lowest endless path minus the free gas's, in eV", "methods_and_checks": ["Plane-wave PAW DFT in VASP 6.6.1, at Γ, as medians over up to five periodic amorphous cells of about 100 to 150 atoms, each with one whole, neutral molecule or atom of the gas. The cells were quenched by a learned potential, or built by bond switching with an assumed chemistry, and then relaxed by DFT. A learned potential proposed the sites and paths, with N₂ standing in for O₂ and NO, and r²SCAN+rVV10 converged those that decide. The other methods are single points at its structures, and r²SCAN alone lacks long-range dispersion. There is no zero-point or thermal term. Only the whole gas is followed. One that reacts with a film may be held more tightly, or pass through in another form, which these values leave out. r²SCAN+rVV10's medians, with zero-point energy, were compared with measurements by marks that were set beforehand. Plain, melt-quenched amorphous SiO₂ passes, against silica glass. For He, Ne, H₂, O₂, Ar and N₂ the barriers to diffusion are off by 0.11 eV (14%) on average, and the permeabilities, at 200 to 1,000 °C, by a factor of 5. With Kr too, the permeabilities' activation energies are off by 0.16 eV (19%). Ar's barriers are too high, and O₂'s and N₂'s too low. SiO₂ of ordinary density that was built by bond switching is too open: its permeabilities are about 30 times too high, and their activation energies just miss their mark of 25%. A looser set of four barriers to diffusion, whose real films may differ from these cells, is off by 44%, and misses its mark of 35%. He's in amorphous ZrSiO₄ is within 1%, and water's is too low by under 10% in SiO₂ and by about a quarter in porous SiCOH, but H₂'s in hydrogenated carbon is six times too high. Against membranes that probably have pores or defects, with no mark, the activation energies of He and H₂ in SiC:H are six to eight times too high, and in the most methylated SiCOH, He's is about 20% too high and CO₂'s a third of the measured one. So a deposited film may pass a gas far more easily than these cells do. No other member was checked."], "members": [{"member": "He", "note": "In 5 of 5 cells, r²SCAN+rVV10 gives 1.39, 1.62, 1.40, 0.66 and 1.43. Doubts: the film settled round the gas.", "r²SCAN+rVV10": 1.4, "rev-vdW-DF2": 1.48, "PBE0-D3(BJ)": 1.37, "r²SCAN": 1.46}, {"member": "Ar", "note": "In 5 of 5 cells, r²SCAN+rVV10 gives 4.09, 4.00, 3.67, 3.02 and 3.88. Doubts: a lower path may have been missed; a cell's highest top wasn't reached; a cell's value may be too low; a relaxation failed.", "r²SCAN+rVV10": 3.88, "rev-vdW-DF2": 3.9, "PBE0-D3(BJ)": 3.8, "r²SCAN": 4.15}, {"member": "H₂", "note": "In 5 of 5 cells, r²SCAN+rVV10 gives 1.53, 1.85, 1.55, 0.67 and 1.56. Doubts: the gas sometimes reacted with the film in DFT; the film settled round the gas; a lower path may have been missed.", "r²SCAN+rVV10": 1.55, "rev-vdW-DF2": 1.59, "PBE0-D3(BJ)": 1.35, "r²SCAN": 1.65}, {"member": "N₂", "note": "In 5 of 5 cells, r²SCAN+rVV10 gives 3.56, 3.25, 3.31, 2.48 and 3.32. Doubts: the gas is partly an ion; a lower path may have been missed; the film settled round the gas; a cell's value may be too low.", "r²SCAN+rVV10": 3.31, "rev-vdW-DF2": 3.3, "PBE0-D3(BJ)": 3.49, "r²SCAN": 3.63}, {"member": "O₂", "note": "In 3 of 5 cells, r²SCAN+rVV10 gives 2.92, 2.50 and 1.47. Doubts: the gas often reacted with the film in DFT; the cells with no path may be the higher ones; in DFT the gas reacts on its path; the gas is partly an ion; spin has passed to the film; a lower path may have been missed; the film settled round the gas; a cell's value may be too low; a cell's value is only a lower bound.", "r²SCAN+rVV10": 2.5, "rev-vdW-DF2": 2.38, "PBE0-D3(BJ)": 2.99, "r²SCAN": 2.82}], "agreement": {"margin": 0.05, "all methods but r²SCAN": {"on_each_member's_sign": {"agree": 5, "disagree": 0}, "on_each_pair's_order": {"agree": 9, "disagree": 0, "too_close_to_tell": 1}}, "all methods": {"on_each_member's_sign": {"agree": 5, "disagree": 0}, "on_each_pair's_order": {"agree": 9, "disagree": 0, "too_close_to_tell": 1}}, "rev-vdW-DF2 against r²SCAN+rVV10": {"on_each_member's_sign": {"agree": 5, "disagree": 0}, "on_each_pair's_order": {"agree": 10, "disagree": 0}, "mean_difference": 0.002, "mean_absolute_difference_as_percent_of_the_mean_size": 2.1, "mean_absolute_difference_in_changes_between_members_as_percent_of_their_mean_size": 6.7}, "PBE0-D3(BJ) against r²SCAN+rVV10": {"on_each_member's_sign": {"agree": 5, "disagree": 0}, "on_each_pair's_order": {"agree": 9, "disagree": 0, "too_close_to_tell": 1}, "mean_difference": 0.072, "mean_absolute_difference_as_percent_of_the_mean_size": 7.8, "mean_absolute_difference_in_changes_between_members_as_percent_of_their_mean_size": 24.4}, "r²SCAN against r²SCAN+rVV10": {"on_each_member's_sign": {"agree": 5, "disagree": 0}, "on_each_pair's_order": {"agree": 10, "disagree": 0}, "mean_difference": 0.214, "mean_absolute_difference_as_percent_of_the_mean_size": 8.5, "mean_absolute_difference_in_changes_between_members_as_percent_of_their_mean_size": 11.0}}}, {"quantity": "the barrier to diffusion, which is the highest energy on the lowest endless path minus the lowest site's, in eV", "methods_and_checks": ["Plane-wave PAW DFT in VASP 6.6.1, at Γ, as medians over up to five periodic amorphous cells of about 100 to 150 atoms, each with one whole, neutral molecule or atom of the gas. The cells were quenched by a learned potential, or built by bond switching with an assumed chemistry, and then relaxed by DFT. A learned potential proposed the sites and paths, with N₂ standing in for O₂ and NO, and r²SCAN+rVV10 converged those that decide. The other methods are single points at its structures, and r²SCAN alone lacks long-range dispersion. There is no zero-point or thermal term. Only the whole gas is followed. One that reacts with a film may be held more tightly, or pass through in another form, which these values leave out. r²SCAN+rVV10's medians, with zero-point energy, were compared with measurements by marks that were set beforehand. Plain, melt-quenched amorphous SiO₂ passes, against silica glass. For He, Ne, H₂, O₂, Ar and N₂ the barriers to diffusion are off by 0.11 eV (14%) on average, and the permeabilities, at 200 to 1,000 °C, by a factor of 5. With Kr too, the permeabilities' activation energies are off by 0.16 eV (19%). Ar's barriers are too high, and O₂'s and N₂'s too low. SiO₂ of ordinary density that was built by bond switching is too open: its permeabilities are about 30 times too high, and their activation energies just miss their mark of 25%. A looser set of four barriers to diffusion, whose real films may differ from these cells, is off by 44%, and misses its mark of 35%. He's in amorphous ZrSiO₄ is within 1%, and water's is too low by under 10% in SiO₂ and by about a quarter in porous SiCOH, but H₂'s in hydrogenated carbon is six times too high. Against membranes that probably have pores or defects, with no mark, the activation energies of He and H₂ in SiC:H are six to eight times too high, and in the most methylated SiCOH, He's is about 20% too high and CO₂'s a third of the measured one. So a deposited film may pass a gas far more easily than these cells do. No other member was checked."], "members": [{"member": "He", "note": "In 5 of 5 cells, r²SCAN+rVV10 gives 0.99, 1.38, 1.13, 0.52 and 1.28. Doubts: the film settled round the gas.", "r²SCAN+rVV10": 1.13, "rev-vdW-DF2": 1.16, "PBE0-D3(BJ)": 1.15, "r²SCAN": 1.13}, {"member": "Ar", "note": "In 5 of 5 cells, r²SCAN+rVV10 gives 2.80, 2.91, 2.43, 2.64 and 3.35. Doubts: a lower path may have been missed; a cell's highest top wasn't reached; a cell's value may be too low; a relaxation failed.", "r²SCAN+rVV10": 2.8, "rev-vdW-DF2": 2.65, "PBE0-D3(BJ)": 2.86, "r²SCAN": 2.82}, {"member": "H₂", "note": "In 5 of 5 cells, r²SCAN+rVV10 gives 1.30, 1.84, 1.48, 0.68 and 1.62. Doubts: the gas sometimes reacted with the film in DFT; the film settled round the gas; a lower path may have been missed.", "r²SCAN+rVV10": 1.48, "rev-vdW-DF2": 1.45, "PBE0-D3(BJ)": 1.47, "r²SCAN": 1.47}, {"member": "N₂", "note": "In 5 of 5 cells, r²SCAN+rVV10 gives 3.32, 2.49, 2.33, 2.39 and 3.05. Doubts: the gas is partly an ion; a lower path may have been missed; the film settled round the gas; a cell's value may be too low.", "r²SCAN+rVV10": 2.49, "rev-vdW-DF2": 2.37, "PBE0-D3(BJ)": 2.67, "r²SCAN": 2.51}, {"member": "O₂", "note": "In 3 of 5 cells, r²SCAN+rVV10 gives 2.83, 2.09 and 1.55. Doubts: the gas often reacted with the film in DFT; the cells with no path may be the higher ones; in DFT the gas reacts on its path; the gas is partly an ion; spin has passed to the film; a lower path may have been missed; the film settled round the gas; a cell's value may be too low; a cell's value is only a lower bound.", "r²SCAN+rVV10": 2.09, "rev-vdW-DF2": 1.99, "PBE0-D3(BJ)": 2.2, "r²SCAN": 2.1}], "agreement": {"margin": 0.05, "all methods but r²SCAN": {"on_each_member's_sign": {"agree": 5, "disagree": 0}, "on_each_pair's_order": {"agree": 10, "disagree": 0}}, "all methods": {"on_each_member's_sign": {"agree": 5, "disagree": 0}, "on_each_pair's_order": {"agree": 10, "disagree": 0}}, "rev-vdW-DF2 against r²SCAN+rVV10": {"on_each_member's_sign": {"agree": 5, "disagree": 0}, "on_each_pair's_order": {"agree": 10, "disagree": 0}, "mean_difference": -0.074, "mean_absolute_difference_as_percent_of_the_mean_size": 4.3, "mean_absolute_difference_in_changes_between_members_as_percent_of_their_mean_size": 10.3}, "PBE0-D3(BJ) against r²SCAN+rVV10": {"on_each_member's_sign": {"agree": 5, "disagree": 0}, "on_each_pair's_order": {"agree": 10, "disagree": 0}, "mean_difference": 0.072, "mean_absolute_difference_as_percent_of_the_mean_size": 3.8, "mean_absolute_difference_in_changes_between_members_as_percent_of_their_mean_size": 10.8}, "r²SCAN against r²SCAN+rVV10": {"on_each_member's_sign": {"agree": 5, "disagree": 0}, "on_each_pair's_order": {"agree": 10, "disagree": 0}, "mean_difference": 0.008, "mean_absolute_difference_as_percent_of_the_mean_size": 0.6, "mean_absolute_difference_in_changes_between_members_as_percent_of_their_mean_size": 1.8}}}]}